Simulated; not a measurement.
{"formula": "BaCaTa2O7", "space_group": "Immm", "property": "refractive index and optical absorption", "method": {"name": "r²SCAN by independent particles, moved to HSE06's gap, without excitons, local fields, phonons or spin–orbit coupling", "program": "dft", "known_error": "In our tests on 54 crystals with direct gaps over 1.2 eV, it missed the refractive index measured below the gap by 3% on average, while Abbe numbers were about a quarter too high, and absorption near the edge was often only half the measured."}, "notes": ["The onsets share the error of HSE06's gap. In our tests on 25 oxides of early transition metals to which it gave 2 to 4 eV, HSE06 missed the measured gap, mostly an edge of absorption, by 0.4 eV on average, and was usually too wide.", "The remaining notes are on the crystal's structure and ground state.", "The gap in r²SCAN is typically 20 to 30% too narrow, by our tests."], "structure": {"cell": {"a": 3.967, "b": 7.741, "c": 20.136}, "sites": [["Ba", "4i", 0, 0, 0.2404], ["Ca", "2a", 0, 0, 0], ["Ca", "2d", 0.5, 0, 0.5], ["Ta", "8l", 0, 0.2514, 0.3998], ["O", "4h", 0, 0.1864, 0.5], ["O", "4i", 0, 0, 0.3824], ["O", "4j", 0.5, 0, 0.0709], ["O", "8l", 0, 0.2441, 0.087], ["O", "8l", 0, 0.3029, 0.3094]], "relaxed_in": "r²SCAN", "starting_structure": "a guess, made by putting other elements into another crystal's structure, and relaxing or resizing it with learned potentials"}, "values": {"refractive_index_at_long_wavelengths": 2.02, "electronic_permittivity": 4.06, "refractive_index_at_589_nm": 2.06, "refractive_index_at_589_nm_by_polarisation": {"along a": 2.04, "along b": 2.05, "along c": 2.09}, "birefringence_at_long_wavelengths": 0.048, "birefringence_at_589_nm": 0.05, "abbe_number": 32, "onset_of_direct_absorption_at_1_per_μm_eV": 4.8, "onset_above_band_gap_eV": 0.94, "onset_of_direct_absorption_at_10_per_μm_eV": 5.16, "direct_absorption_at_589_nm_per_μm": 0, "efficiency_of_an_ideal_solar_cell_0.5_μm_thick_by_direct_absorption_percent": 0.0}, "ground_state": {"method": "r²SCAN", "program": "dft", "energy_above_hull_meV_per_atom": 0, "magnetic_order": "none"}, "notes_on_the_results": {"notes": ["Every transition is moved up by 1.00 eV, which makes the least direct gap 4.17 eV, as in HSE06. The band gap in HSE06 is 3.86 eV, and without phonons nothing is absorbed between the two.", "The transition across r²SCAN's least direct gap, at Γ, is forbidden or nearly so: its Kane energy 2|p|²/m is under 0.01 eV. The first transition at that point whose mean Kane energy is 1 eV or more lies 0.83 eV higher.", "Direct absorption that is under 1 per μm, but can still matter in a thick piece, begins at the least direct gap of 4.17 eV.", "Some polarisation reaches 1 per μm at 4.57 eV, and at 5.42 eV all of them do, a spread of 0.85 eV. By axis, it is first reached at 4.57 eV along a, 4.93 eV along b and 5.42 eV along c.", "Up to 11 eV, the mean ε₂, smoothed, has peaks of 4.3 at 6.1 eV and 6.3 at 7.2 eV."]}, "run_times": {"this_property": ["HSE06 single point with band energies (22 atoms, 36 k-points, bands at 5 k-points): 40 s on 16 vCPUs (AMD EPYC).", "r²SCAN single point with independent-particle optics, 2 runs (22 atoms, 60 k-points): 32 s (1 k-point for the optics, 75 empty bands) and 13 min (107 empty bands) on 4 vCPUs (AMD EPYC).", "Together these used 64 vCPU-minutes."]}}